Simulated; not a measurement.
{"formula": "Cu2Ni3Se8", "space_group": "C2/m", "property": "band gap", "method": {"name": "HSE06, without phonons or spin–orbit coupling", "program": "dft", "known_error": "In our tests HSE06 closed several narrow gaps, of up to 0.3 eV, and an optical one of 0.75 eV. A zero can also be false where the real crystal has a lower symmetry."}, "notes": ["The calculation keeps the crystal's symmetry, so it could miss a gap that needs orbitals or charges to order, or atoms to pair."], "values": {"band_gap_eV": 0.0}, "structure": {"cell": {"a": 10.772, "b": 7.017, "c": 6.489, "beta": 100.74}, "sites": [["Cu", "4i", 0.2961, 0, 0.9217], ["Ni", "2a", 0, 0, 0], ["Ni", "4h", 0, 0.2473, 0.5], ["Se", "4i", 0.1145, 0, 0.3639], ["Se", "4i", 0.3747, 0, 0.5949], ["Se", "8j", 0.1204, 0.2336, 0.8548]], "relaxed_in": "r²SCAN", "starting_structure": "a calculated one from the Alexandria database"}, "ground_state": {"method": "r²SCAN", "program": "dft", "energy_above_hull_meV_per_atom": 44, "band_gap_eV": 0.0, "magnetic_order": "none"}, "run_times": {"this_property": ["HSE06 single point with band energies (13 atoms, 75 k-points, bands at 11 k-points): 56 s on 16 vCPUs (AMD EPYC).", "HSE06 single point (13 atoms, 75 k-points): 33 s on 16 vCPUs (AMD EPYC).", "Together these used 24 vCPU-minutes."]}}